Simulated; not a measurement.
{"formula": "Lu2MoO6", "space_group": "I-42m", "property": "dielectric response", "method": {"name": "r²SCAN perturbation theory, at 0 K", "program": "dft", "known_error": "In our tests against measurements, in r²SCAN, electronic permittivities under 5, in transition metals' compounds, were typically 10% off (4 crystals), and static ones under 20 were 4% off (85, mostly measured at room temperature)."}, "notes": ["The indices and the reflectance, at normal incidence, hold well below the gap and above the vibrations, and the polarisability is by Clausius and Mossotti's relation. A single permittivity is a mean over directions, and the single index and the reflectance follow from the mean electronic permittivity. The principal indices are listed lowest first, and the birefringence is their spread.", "Tensors have x along a and y in the plane of a and b, and a Born tensor is that of the atom at its site's listed position, with a row for each direction of the field. An element's sites are numbered in the structure's order.", "The listed frequencies are harmonic, at Γ and transverse, with each degenerate set given once. Stability away from Γ wasn't calculated.", "The static permittivity is for a cell that keeps its shape, so it leaves out any part from a piezoelectric strain.", "The remaining notes are on the crystal's structure and ground state.", "In a wide-gap oxide of Ti, V, Nb, Ta, Mo or W, the gap in r²SCAN is typically 0 to 15% below the measured edge of absorption, by our tests."], "structure": {"cell": {"a": 4.007, "c": 15.108}, "sites": [["Lu", "4e", 0, 0, 0.3144], ["Mo", "2a", 0, 0, 0], ["O", "4d", 0, 0.5, 0.25], ["O", "8i", 0.2458, 0.2458, 0.0718]], "relaxed_in": "r²SCAN", "starting_structure": "a calculated one from the Alexandria database"}, "values": {"static_permittivity": 11.7, "electronic_permittivity": 4.0, "ionic_permittivity": 7.67, "refractive_index": 2.0, "principal_refractive_indices": [1.984, 2.008, 2.008], "birefringence": 0.024, "reflectance_below_the_gap": 0.111, "electronic_polarisability_Å3_per_formula_unit": 14.5, "static_permittivity_tensor": [[13.0, 0, 0], [0, 13.0, 0], [0, 0, 9.03]], "electronic_permittivity_tensor": [[4.03, 0, 0], [0, 4.03, 0], [0, 0, 3.94]], "born_charges_e": [{"site": "Lu", "mean": 4.03, "tensor": [[4.06, -0.69, 0], [-0.69, 4.06, 0], [0, 0, 3.96]]}, {"site": "Mo", "mean": 4.37, "tensor": [[4.53, 0, 0], [0, 4.53, 0], [0, 0, 4.04]]}, {"site": "O1", "mean": -2.45, "tensor": [[-2.72, 0.05, 0], [-0.05, -2.72, 0], [0, 0, -1.92]]}, {"site": "O2", "mean": -1.88, "tensor": [[-1.8, -0.93, -1.23], [-0.93, -1.8, -1.23], [-1.02, -1.02, -2.03]]}], "infrared_active_frequencies_cm-1": [73, 133, 171, 201, 245, 317, 357, 446, 511, 801, 905], "permittivity_that_each_adds": [1.95, 0.49, 0.46, 0.89, 0.0, 0.11, 2.47, 0.48, 0.0, 0.61, 0.22], "other_optical_frequencies_cm-1": [186, 273, 333, 382, 391, 961], "highest_polar_longitudinal_frequency_cm-1": 987}, "ground_state": {"method": "r²SCAN", "program": "dft", "energy_above_hull_meV_per_atom": 63, "magnetic_order": "none"}, "notes_on_the_results": {"notes": ["Of the 7.67 that the ions add to the mean permittivity, 2.47 comes from the vibration at 357 cm⁻¹ (kinetic energy 91% O), 1.95 from that at 73 cm⁻¹ (43% O, 29% Mo and 28% Lu) and 0.89 from that at 201 cm⁻¹ (37% Mo, 32% O and 31% Lu). The polar vibrations' mean frequency, weighted by what each adds and taken over inverse squares, is 130 cm⁻¹.", "The lowest optical vibration's kinetic energy is 43% O, 29% Mo and 28% Lu, and the highest one's 100% O.", "The remaining notes are on the crystal's structure and ground state.", "The crystal lies 63 meV per atom above another structure of this formula, one from the Materials Project in space group C2/c."]}, "run_times": {"this_property": ["r²SCAN DFPT Γ-point phonons, permittivity and Born charges with their ground state (9 atoms, 64 k-points, further k-points of its own for the field's response): 47 s on 4 vCPUs (AMD EPYC)."]}}